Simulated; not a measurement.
{"formula": "K2MgSiO4", "space_group": "Pca2_1", "property": "Bader charges", "method": {"name": "r²SCAN, with Bader's analysis of the density", "program": "our DFT code", "known_error": "In our tests on over 100 crystals, our DFT code's and VASP's mean charges of an element differed by 0.01 e in the median, and by about 0.3 e at most, in perchlorates, where our DFT code's match a calculation with all the electrons."}, "notes": ["A Bader charge is not an oxidation state: in a salt it's usually smaller, and in an alloy it also counts how the atoms share the space.", "Our own script averages the atoms' charges, and gives any maximum of the density on a bond between two like atoms of a non-metal or metalloid to those atoms.", "The remaining notes are on the crystal's structure and ground state.", "The gap in r²SCAN is typically 20 to 30% too narrow, by our tests."], "structure": {"cell": {"a": 10.944, "b": 5.45, "c": 15.606}, "sites": [["K", "4a", 0.0118, 0.0064, 0], ["K", "4a", 0.0123, 0.5048, 0.3764], ["K", "4a", 0.2351, 0.5546, 0.7529], ["K", "4a", 0.2393, 0.0463, 0.622], ["Mg", "4a", 0.0093, 0.5088, 0.1272], ["Mg", "4a", 0.2396, 0.0349, 0.8749], ["Si", "4a", 0.0071, 0.0097, 0.2496], ["Si", "4a", 0.235, 0.5299, 0.503], ["O", "4a", 0.0126, 0.28, 0.7255], ["O", "4a", 0.0227, 0.8249, 0.6644], ["O", "4a", 0.0854, 0.9182, 0.8281], ["O", "4a", 0.1051, 0.4127, 0.5359], ["O", "4a", 0.148, 0.0638, 0.2799], ["O", "4a", 0.1737, 0.559, 0.0853], ["O", "4a", 0.2066, 0.3455, 0.9309], ["O", "4a", 0.2084, 0.7988, 0.4602]], "relaxed_in": "r²SCAN", "starting_structure": "a calculated one from the Materials Project"}, "values": {"mean_charges_e": {"K": 0.84, "Mg": 1.74, "Si": 3.3, "O": -1.68}, "mean_basin_volumes_Å3": {"K": 18.7, "Mg": 5.0, "Si": 2.8, "O": 17.8}}, "ground_state": {"method": "r²SCAN", "program": "our DFT code", "energy_above_hull_meV_per_atom": 0, "magnetic_order": "none"}, "run_times": {"this_property": ["Our DFT code, r²SCAN single point with Bader charges (64 atoms, 48 k-points): 78 s on 16 vCPUs (AMD EPYC)."]}}